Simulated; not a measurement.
{"formula": "La3InTe6", "space_group": "Cmc2_1", "property": "relaxed structure and formation energy", "method": {"name": "r²SCAN+rVV10", "program": "dft"}, "notes": ["A learned potential took the relaxation's first steps, and DFT finished it. No distortion of lower symmetry was looked for, except any that an order of spins or orbitals brings, so the crystal may be unstable against one.", "The values with spin–orbit coupling rest on a further run, with no atom moved. All the others leave it out.", "The hull is built from a list of measured and predicted phases of these elements, in the same method. Most of those were relaxed by a learned potential and then loosely by DFT, which in a few left the potential's cell as it was.", "A label such as La1 counts that element's sites, in the structure's order.", "The formation energy is relative to double hcp La, fcc In and trigonal Te.", "Our list of phases has no other structure of this formula, so none was compared.", "Without spin–orbit coupling, a narrow gap in r²SCAN+rVV10 of a compound of Sb, Te, Hg or Tl can be too wide as well as too narrow.", "With spin–orbit coupling a gap in r²SCAN+rVV10 is usually too narrow, so it needn't be nearer the real one than the gap without."], "caution": "Some of these results are doubtful; see the notes after them.", "structure": {"cell": {"a": 12.537, "b": 15.445, "c": 7.562}, "sites": [["La", "4a", 0, 0.0958, 0], ["La", "8b", 0.1821, 0.4036, 0.1065], ["In", "4a", 0, 0.2958, 0.6412], ["Te", "4a", 0, 0.2768, 0.2763], ["Te", "4a", 0, 0.4641, 0.7958], ["Te", "8b", 0.1628, 0.0369, 0.3014], ["Te", "8b", 0.1744, 0.2316, 0.8321]], "relaxed_in": "r²SCAN+rVV10", "before_relaxation": {"source": "a calculated one from the Alexandria database", "space_group": "Cmc2_1", "cell": {"a": 12.563, "b": 15.595, "c": 7.621}, "sites": [["La", "4a", 0, 0.0958, 0], ["La", "8b", 0.1826, 0.4035, 0.1032], ["In", "4a", 0, 0.2967, 0.6395], ["Te", "4a", 0, 0.2775, 0.2715], ["Te", "4a", 0, 0.4655, 0.795], ["Te", "8b", 0.1626, 0.035, 0.2997], ["Te", "8b", 0.175, 0.2316, 0.8326]]}}, "values": {"formation_energy_eV_per_atom": -1.484, "energy_above_hull_meV_per_atom": 40, "cohesive_energy_eV_per_atom": 4.52, "band_gap_eV": 1.2, "gap_is_direct": false, "least_direct_gap_eV": 1.37, "density_g_per_cm3": 5.88, "volume_Å3_per_atom": 36.61, "magnetic_order": "none", "formation_energy_with_spin_orbit_eV_per_atom": -1.479, "band_gap_with_spin_orbit_eV": 1.04, "least_direct_gap_with_spin_orbit_eV": 1.18, "dimensions_of_bonding": 3, "is_polar": true, "nearest_neighbours_Å": {"In–Te": 2.77, "La–Te": 3.15}, "neighbours": {"La1 and La2": "7 Te at 3.15 to 3.49 Å", "In": "4 Te (1 at 2.77, 2 at 2.80 and 1 at 2.85 Å) [InTe₄ tetrahedron, angles 96 to 120°]", "Te1 and Te4": "1 In at 2.77 to 2.80 Å and 3 La at 3.24 to 3.49 Å", "Te2": "1 In at 2.85 Å and 4 La (2 at 3.38 and 2 at 3.41 Å)", "Te3": "4 La (1 at 3.15, 2 at 3.19 and 1 at 3.26 Å)"}, "lowest_mixture_of_other_formulas": [{"formula": "La6Te11", "space_group": "C222", "share_of_atoms": 0.425, "formation_energy_eV_per_atom": -1.717, "structure_is_from": "our own calculations"}, {"formula": "La2Te3", "space_group": "Pnma", "share_of_atoms": 0.375, "formation_energy_eV_per_atom": -1.885, "structure_is_by_analogy": true}, {"formula": "InTe", "space_group": "R3m", "share_of_atoms": 0.2, "formation_energy_eV_per_atom": -0.439, "structure_is_by_analogy": true}], "energy_above_that_mixture_meV_per_atom": 40}, "notes_on_the_results": {"notes": ["Through its 7 Te, La1 shares edges with 8 La and 1 In, and corners with 2 La and 1 In. Through its 7 Te, La2 shares a face with 1 La, edges with 5 La and 1 In, and corners with 5 La and 3 In. Through its 4 Te, In shares edges with 3 La, and corners with 7 La.", "The relaxed crystal is itself among the listed phases, one from Alexandria.", "No moments survive from a start with parallel spins.", "The band gap is indirect, from Γ to a point near k = (0, 0, 0.35). At their nearest, the two edges' k-points lie 0.29 Å⁻¹ apart. The least direct gap lies at a point near k = (0, 0, 0.32). Here k is in the reciprocal axes of the conventional cell.", "Its band edges weren't searched for again with spin–orbit coupling, so its gap with that may be too wide."], "on_the_method": {"known_error": "On compounds with a large volume per atom in our tests, it missed measured formation enthalpies by 0.06 eV per atom and volumes by 1.7% on average. Its competing phases and elements may have used any of our builds. Put on one zero, their energies agreed within 0.13 meV per atom in nine of ten, but about one magnetic run in fifty ended in another state."}}, "run_times": {"relaxation_and_ground_state": ["The learned potential PET-MAD, first guess at the structure, which DFT may not use (20 atoms): 11 s on 4 vCPUs (AMD EPYC).", "r²SCAN+rVV10 single point (20 atoms, 3×3×3 k-mesh, spin-polarised): 22 s on 16 vCPUs (AMD EPYC).", "r²SCAN+rVV10 single point (20 atoms, 8 k-points): 15 s on 4 vCPUs (AMD EPYC).", "r²SCAN+rVV10 relaxation, 2 runs (20 atoms): 25 s (54 k-points, 2 steps) and 36 s (3×3×3 k-mesh, 6 steps) on 16 vCPUs (AMD EPYC).", "r²SCAN+rVV10 single point with band energies, 2 runs (20 atoms, 3×3×3 k-mesh): 26 s (bands at 24 k-points) and 52 s (bands at 47 k-points) on 16 vCPUs (AMD EPYC).", "r²SCAN+rVV10+SOC single point with band energies (20 atoms, 8 k-points, bands at 13 k-points): 68 s on 16 vCPUs (AMD EPYC).", "Together these used 63 vCPU-minutes."]}}